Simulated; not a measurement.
{"formula": "Sc4GeCl6", "space_group": "Pbam", "property": "relaxed structure and formation energy", "method": {"name": "r²SCAN+rVV10", "program": "dft"}, "notes": ["A learned potential took the relaxation's first steps, and DFT finished it. No distortion of lower symmetry was looked for, except any that an order of spins or orbitals brings, so the crystal may be unstable against one.", "The hull is built from a list of measured and predicted phases of these elements, in the same method. Most of those were relaxed by a learned potential and then loosely by DFT, which in a few left the potential's cell as it was.", "In our tests the cohesive energies of 22 transition metals missed by 0.4 eV per atom on average, and a compound carries its elements' errors in proportion.", "The states at the Fermi level are averaged over about 0.1 eV.", "A label such as Sc1 counts that element's sites, in the structure's order.", "Our list of phases has no other structure of this formula, so none was compared."], "values": {"formation_energy_eV_per_atom": -2.074, "energy_above_hull_meV_per_atom": 2, "cohesive_energy_eV_per_atom": 4.69, "band_gap_eV": 0.0, "states_at_fermi_level_per_eV_per_atom": 0.37, "unenhanced_sommerfeld_coefficient_mJ_per_K2_per_mol_of_atoms": 0.87, "density_g_per_cm3": 2.75, "volume_Å3_per_atom": 25.54, "magnetic_order": "none", "dimensions_of_bonding": 3, "is_polar": false, "nearest_neighbours_Å": {"Sc–Ge": 2.54, "Sc–Cl": 2.59}, "neighbours": {"Sc1": "1 Ge at 2.54 Å and 5 Cl (2 at 2.59, 2 at 2.60 and 1 at 2.62 Å)", "Sc2": "2 Ge at 2.60 Å and 4 Cl (2 at 2.63, 1 at 2.66 and 1 at 2.67 Å)", "Ge": "6 Sc (2 at 2.54 and 4 at 2.60 Å) [octahedron]", "Cl1": "3 Sc (1 at 2.62 and 2 at 2.63 Å)", "Cl2": "3 Sc (2 at 2.60 and 1 at 2.66 Å)", "Cl3": "3 Sc (2 at 2.59 and 1 at 2.67 Å)"}, "shortest_distances_of_other_pairs_Å": {"Sc–Sc": 3.63, "Ge–Ge": 3.69}, "lowest_mixture_of_other_formulas": [{"formula": "Sc7Ge2Cl10", "space_group": "C2/m", "share_of_atoms": 0.864, "formation_energy_eV_per_atom": -2.043, "structure_is_by_analogy": true}, {"formula": "ScCl2", "space_group": "R3m", "share_of_atoms": 0.136, "formation_energy_eV_per_atom": -2.289, "structure_is_from": "Alexandria"}], "energy_above_that_mixture_meV_per_atom": 2}, "structure": {"cell": {"a": 11.996, "b": 12.689, "c": 3.692}, "sites": [["Sc", "4g", 0.1232, 0.1632, 0], ["Sc", "4h", 0.1237, 0.9164, 0.5], ["Ge", "2a", 0, 0, 0], ["Cl", "4g", 0.2534, 0.8338, 0], ["Cl", "4h", 0.0055, 0.2544, 0.5], ["Cl", "4h", 0.2474, 0.5879, 0.5]], "relaxed_in": "r²SCAN+rVV10", "before_relaxation": {"source": "a guess, made by putting other elements into another crystal's structure, and relaxing or resizing it with learned potentials", "space_group": "Pbam", "cell": {"a": 12.199, "b": 12.696, "c": 3.711}, "sites": [["Sc", "4g", 0.1304, 0.1575, 0], ["Sc", "4h", 0.1161, 0.91, 0.5], ["Ge", "2a", 0, 0, 0], ["Cl", "4g", 0.2352, 0.8199, 0], ["Cl", "4h", 0.0197, 0.2533, 0.5], ["Cl", "4h", 0.2488, 0.574, 0.5]]}}, "notes_on_the_results": {"notes": ["Through its 5 Cl, Sc1 shares edges with 2 Sc, and corners with 6 Sc (Sc–Cl–Sc 87 to 131°). Through its 4 Cl, Sc2 shares corners with 8 Sc (Sc–Cl–Sc 87 to 131°). That count leaves out Ge.", "The formation energy is relative to hcp Sc (ferromagnetic in r²SCAN+rVV10, unlike the real metal; the moments lower that metal by about 40 meV per Sc atom), diamond Ge and Cl₂ molecules.", "No lower state came from starting with parallel or opposed spins."], "on_the_method": {"known_error": "On compounds with a large volume per atom in our tests, it missed measured formation enthalpies by 0.06 eV per atom and volumes by 1.7% on average. Its competing phases and elements may have used any of our builds. Put on one zero, their energies agreed within 0.13 meV per atom in nine of ten, but about one magnetic run in fifty ended in another state."}}, "run_times": {"relaxation_and_ground_state": ["The learned potential PET-MAD, first guess at the structure, which DFT may not use (22 atoms): 11 s on 4 vCPUs (AMD EPYC).", "r²SCAN+rVV10 single point, 12 runs: from 12 s to 47 s (both of those: 22 atoms, 32 k-points, spin-polarised, light settings) on 16 vCPUs (Intel Xeon), summing to 4.9 min.", "r²SCAN+rVV10 single point (22 atoms, 32 k-points, light settings): 31 s on 4 vCPUs (Intel Xeon).", "r²SCAN+rVV10 relaxation (22 atoms, 90 k-points, 6 steps): 31 s on 16 vCPUs (Intel Xeon).", "r²SCAN+rVV10 single point with band energies (22 atoms, 108 k-points, bands at 87 k-points): 48 s on 16 vCPUs (Intel Xeon).", "Together these used 1.7 vCPU-hours."]}}